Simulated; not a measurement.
{"formula": "K2ZnBr4", "space_group": "P2_1", "property": "band gap", "method": {"name": "HSE06, without phonons or spin–orbit coupling, but for the values that name the coupling", "program": "dft", "known_error": "In our tests on ten ionic halides to which it gave 4 to 6 eV, HSE06 was 1.1 to 2.6 eV narrower than the measured band gap."}, "values": {"band_gap_eV": 5.03, "gap_type": "direct", "valence_top_at": "Γ", "conduction_bottom_at": "Γ", "least_direct_gap_eV": 5.03, "band_gap_with_spin_orbit_eV": 4.93}, "structure": {"cell": {"a": 7.167, "b": 7.399, "c": 8.934, "beta": 108.71}, "sites": [["K", "2a", 0.2124, 0, 0.05], ["K", "2a", 0.2704, -0.0021, 0.571], ["Zn", "2a", 0.2189, 0.5308, 0.7961], ["Br", "2a", 0.0181, 0.2634, 0.7427], ["Br", "2a", 0.0241, 0.2702, 0.2703], ["Br", "2a", 0.4006, 0.5582, 0.073], ["Br", "2a", 0.419, 0.5506, 0.6272]], "relaxed_in": "r²SCAN+rVV10", "starting_structure": "a measured one from the Crystallography Open Database"}, "ground_state": {"method": "r²SCAN+rVV10", "program": "dft", "energy_above_hull_meV_per_atom": 0, "band_gap_eV": 4.34, "magnetic_order": "none"}, "notes_on_the_results": {"notes": ["The gap with spin–orbit coupling is HSE06's, less the 0.10 eV that the coupling takes from the gap in r²SCAN on this structure."]}, "run_times": {"this_property": ["HSE06 single point with band energies (14 atoms, 18 k-points, bands at 6 k-points): 30 s on 16 vCPUs (AMD EPYC).", "r²SCAN single point (14 atoms, 24 k-points): 12 s on 4 vCPUs (AMD EPYC).", "r²SCAN single point (14 atoms, 90 k-points): 12 s on 16 vCPUs (AMD EPYC).", "r²SCAN single point with band energies (14 atoms, 24 k-points, bands at 73 k-points): 16 s on 16 vCPUs (AMD EPYC).", "r²SCAN single point with band energies (14 atoms, 24 k-points, bands at 5 k-points): 26 s on 4 vCPUs (Intel Xeon).", "r²SCAN+SOC single point with band energies (14 atoms, 24 k-points, with a search for the band edges over many further k-points): 79 s on 16 vCPUs (AMD EPYC).", "Together these used 39 vCPU-minutes.", "Of these, the runs added for a study of the band edges with spin–orbit coupling (methods run: r²SCAN, r²SCAN+SOC) used 31 vCPU-minutes.", "A calculation may also rest on runs that weren't added for it."]}}